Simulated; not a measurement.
{"material": "amorphous Si₆₆Ca₃₄ oxynitride with 33% N", "family": "silicate glasses and oxynitrides", "design": {"base": "Si", "second": "Ca", "second_percent": 34, "third": null, "third_percent": 0, "fourth": null, "fourth_percent": 0, "nitrogen": 33}, "nominal_atomic_percent": {"Ca": 14.02, "N": 19.39, "O": 39.37, "Si": 27.22}, "method": "One cell of this glass, which learned potentials quenched from the melt and DFT then relaxed. One cell's values scatter about the glass's. Springs kept the hot anions from pairing. So fast a quench leaves more disorder than a real glass has, and the composition may really crystallise or unmix. VASP then calculated the cells in r²SCAN+rVV10 at one k-point, without spin. A cell counts as relaxed if no force is over 0.15 eV/Å. A learned potential proposes how the ions follow a strain or a field, and directions in which it slides are pinned. That can leave one cell's modulus a fifth too high. The moduli are Voigt's averages, an upper bound. Neighbours are counted within 1.32 times the cation's usual distance to its three nearest anions, and their means are over the cations. The mean bond length averages each kind of bond's median. The formation energy is from the elements' crystals and molecules, whose runs had their own cutoff and k-meshes, with no correction. The electrons' responses are plain r²SCAN's. The spectrum is of independent electrons on a finer mesh, with the empty bands raised by HSE06's shift. Tauc's line is fitted where α is 30,000 to 200,000 per cm, and no gap is given where it ends well below the cells' lowest transitions. The index is at 633 nm, from ε∞ in a finite field, with that spectrum's dispersion.", "check_against_measurements": {"summary": "Against measurements on dense films and bulk glasses of oxides and oxynitrides, this method's mean error, and its root-mean-square error in a change, were: density 1% low and 5% (45 cases); Young's modulus 18% low and 21% (29 cases); index 1% high and 3% (34 cases); dielectric constant κ 3% low and 37% (76 cases); Tauc gap 13% low and 23% (31 cases, and 1 with no value). Over amorphous materials of all sorts, they were 1% high and 2% for 50 bond lengths, and 1% high and 13% for 53 coordination numbers. No formation energy or thermal conductivity was compared.", "properties": {"density": {"bar": "met", "least_change_taken_as_resolved": "12%"}, "Young's modulus": {"bar": "missed, with an error in a change of 21% (23% among films), against a bar of 11% and 64% for predicting no change", "least_change_taken_as_resolved": "26%"}, "refractive index": {"bar": "missed, with an error in a change of 4.1% among films, against a bar of 3.5% and 19% for predicting no change", "least_change_taken_as_resolved": "7%"}, "dielectric constant κ": {"bar": "missed, with an error in a change of 37% (45% among films), against a bar of 15% and 90% for predicting no change", "least_change_taken_as_resolved": "45%"}, "Tauc gap": {"bar": "missed, with an error in a change of 23%, against a bar of 9% and 39% for predicting no change", "least_change_taken_as_resolved": "26%"}, "mean bond length": {"bar": "missed, with an error in a change of 2.7% among films, against a bar of 2% and 22% for predicting no change", "least_change_taken_as_resolved": "4%"}, "mean coordination number": {"bar": "missed, with an error in a change of 13% (15% among films), against a bar of 10% and 69% for predicting no change", "least_change_taken_as_resolved": "17%"}}}, "atoms_in_the_cell": {"Ca": 15, "N": 20, "O": 41, "Si": 28}, "density_g_per_cm3": 2.822, "youngs_modulus_gpa": 102.611, "mean_coordination": 4.628, "mean_bond_length_angstrom": 1.999, "formation_energy_ev_per_atom": -2.491, "static_dielectric_constant": 8.172, "refractive_index": 1.744, "tauc_gap_ev": 5.28, "bulk_modulus_gpa": 78.843, "shear_modulus_gpa": 39.986, "electronic_dielectric_constant": 2.977, "hse06_gap_between_levels_at_gamma_ev": 4.422, "failures": [], "structure_from_the_learned_potential": {"cubic_cell_side_angstrom": 11.127, "positions_angstrom": {"Ca": [[6.228, 9.641, 5.932], [2.098, 10.965, 2.806], [10.474, 5.43, 2.468], [6.785, 0.923, 8.856], [9.927, 10.282, 2.673], [5.713, 5.519, 2.4], [3.346, 10.732, 7.884], [10.447, 2.016, 1.221], [7.031, 8.55, 2.873], [3.831, 1.619, 10.993], [0.388, 8.58, 8.726], [7.383, 3.695, 5.999], [2.448, 5.262, 3.71], [4.466, 2.339, 4.064], [1.212, 3.384, 8.989]], "N": [[3.048, 4.041, 10.489], [2.174, 10.582, 9.939], [1.708, 7.844, 10.742], [4.101, 6.408, 0.726], [2.28, 8.062, 2.436], [0.966, 8.271, 6.467], [4.364, 6.835, 4.14], [1.58, 11.025, 6.276], [0.662, 6.708, 4.171], [0.049, 5.348, 6.519], [8.816, 0.26, 0.654], [3.882, 3.861, 7.946], [6.607, 7.768, 10.047], [8.055, 1.584, 5.06], [4.296, 8.911, 10.957], [6.332, 1.628, 11.043], [4.393, 6.378, 9.184], [6.44, 10.183, 1.174], [6.972, 7.325, 5.132], [7.063, 3.956, 1.314]], "O": [[0.628, 9.533, 4.017], [7.72, 8.286, 7.475], [0.641, 1.678, 10.282], [8.443, 5.652, 7.019], [10.589, 10.328, 10.038], [10.431, 1.22, 3.513], [1.195, 2.741, 6.379], [10.526, 8.031, 2.234], [8.935, 8.572, 0.076], [3.595, 1.585, 6.471], [4.408, 1.333, 8.882], [8.979, 3.295, 3.132], [8.183, 3.363, 10.063], [3.808, 3.996, 2.093], [1.828, 5.622, 1.371], [5.67, 0.318, 4.585], [5.416, 5.357, 6.249], [6.407, 3.712, 3.875], [8.672, 5.975, 10.557], [7.247, 6.945, 1.414], [3.819, 0.018, 1.406], [7.926, 10.249, 3.92], [3.031, 9.275, 4.715], [2.973, 6.12, 6.956], [3.05, 8.548, 8.524], [2.383, 1.536, 4.174], [9.894, 3.161, 5.61], [9.631, 7.479, 5.639], [3.439, 4.031, 5.234], [8.06, 10.101, 9.376], [0.576, 4.045, 4.021], [5.707, 4.122, 10.042], [10.15, 4.435, 8.904], [6.073, 2.354, 7.193], [10.154, 7.025, 8.419], [10.304, 4.17, 0.462], [0.608, 0.034, 1.151], [4.73, 8.993, 2.646], [5.872, 9.956, 8.175], [7.119, 1.426, 2.544], [4.822, 7.84, 6.711]], "Si": [[0.239, 3.885, 5.572], [6.785, 3.262, 10.966], [9.086, 10.124, 10.692], [7.901, 7.293, 11.118], [0.13, 6.993, 5.736], [2.419, 7.175, 0.947], [9.453, 2.156, 4.363], [0.673, 8.041, 3.187], [4.534, 2.311, 7.612], [3.766, 7.243, 7.849], [4.95, 7.332, 10.561], [2.752, 9.035, 10.217], [7.381, 3.16, 2.703], [7.141, 0.533, 0.946], [1.489, 9.534, 5.521], [5.408, 6.82, 5.464], [3.869, 4.804, 6.529], [9.99, 5.624, 7.754], [4.269, 4.638, 9.455], [4.818, 9.891, 1.209], [3.598, 8.222, 3.563], [6.99, 8.943, 8.811], [8.196, 7.179, 6.314], [3.228, 4.823, 0.833], [9.322, 4.507, 10.376], [2.059, 1.413, 5.743], [7.186, 0.553, 4.109], [0.778, 0.093, 10.644]]}}, "structure_relaxed_by_dft": {"cubic_cell_side_angstrom": 11.099, "positions_angstrom": {"Ca": [[6.217, 9.631, 5.921], [2.095, 10.937, 2.814], [10.481, 5.426, 2.421], [6.755, 0.921, 8.833], [9.909, 10.256, 2.672], [5.697, 5.499, 2.406], [3.369, 10.687, 7.845], [10.44, 2.021, 1.256], [7.016, 8.531, 2.86], [3.798, 1.606, 10.959], [0.391, 8.587, 8.684], [7.366, 3.688, 6.001], [2.437, 5.223, 3.699], [4.457, 2.326, 4.028], [1.21, 3.393, 8.992]], "N": [[3.055, 4.013, 10.469], [2.169, 10.56, 9.907], [1.69, 7.818, 10.713], [4.081, 6.384, 0.731], [2.273, 8.044, 2.423], [0.973, 8.242, 6.453], [4.343, 6.806, 4.13], [1.582, 10.995, 6.256], [0.671, 6.683, 4.155], [0.046, 5.343, 6.502], [8.796, 0.274, 0.656], [3.858, 3.849, 7.924], [6.589, 7.743, 10.016], [8.021, 1.582, 5.045], [4.28, 8.888, 10.935], [6.299, 1.623, 11.016], [4.366, 6.363, 9.161], [6.431, 10.157, 1.176], [6.956, 7.305, 5.107], [7.046, 3.95, 1.308]], "O": [[0.622, 9.5, 4.007], [7.698, 8.281, 7.445], [0.669, 1.693, 10.291], [8.414, 5.645, 7.01], [10.568, 10.315, 10.014], [10.419, 1.205, 3.527], [1.19, 2.734, 6.365], [10.496, 8.0, 2.218], [8.915, 8.555, 0.075], [3.587, 1.576, 6.446], [4.388, 1.325, 8.86], [8.969, 3.278, 3.124], [8.169, 3.344, 10.03], [3.793, 3.962, 2.1], [1.815, 5.593, 1.369], [5.641, 0.304, 4.561], [5.405, 5.342, 6.24], [6.397, 3.714, 3.872], [8.662, 5.959, 10.539], [7.21, 6.925, 1.407], [3.81, 0.027, 1.417], [7.915, 10.223, 3.901], [3.026, 9.252, 4.698], [2.954, 6.105, 6.923], [3.035, 8.53, 8.504], [2.376, 1.548, 4.154], [9.856, 3.157, 5.616], [9.61, 7.466, 5.616], [3.44, 4.007, 5.21], [8.037, 10.081, 9.347], [0.563, 4.033, 4.009], [5.71, 4.127, 10.001], [10.133, 4.431, 8.883], [6.056, 2.352, 7.176], [10.126, 7.027, 8.403], [10.298, 4.144, 0.456], [0.61, 0.026, 1.161], [4.725, 8.957, 2.634], [5.837, 9.931, 8.16], [7.092, 1.424, 2.538], [4.804, 7.829, 6.688]], "Si": [[0.231, 3.879, 5.566], [6.766, 3.253, 10.933], [9.062, 10.111, 10.664], [7.881, 7.276, 11.086], [0.137, 6.972, 5.717], [2.403, 7.151, 0.943], [9.428, 2.145, 4.367], [0.673, 8.013, 3.174], [4.513, 2.305, 7.59], [3.744, 7.224, 7.822], [4.935, 7.309, 10.536], [2.736, 9.011, 10.193], [7.369, 3.152, 2.697], [7.121, 0.538, 0.945], [1.488, 9.505, 5.508], [5.391, 6.802, 5.449], [3.855, 4.788, 6.509], [9.966, 5.621, 7.737], [4.262, 4.625, 9.425], [4.809, 9.868, 1.207], [3.588, 8.196, 3.549], [6.964, 8.92, 8.789], [8.176, 7.168, 6.293], [3.224, 4.796, 0.836], [9.303, 4.488, 10.351], [2.05, 1.414, 5.724], [7.162, 0.549, 4.094], [0.786, 0.1, 10.625]]}}, "run_times": ["melt and quench on the learned potential PET-MAD-S 1.6 (with VASP's single points, to correct its pressure), 6 runs (102 to 104 atoms): 4,792 to 6,702 s each on 4 vCPUs (AMD EPYC).", "r²SCAN+rVV10 relaxation in VASP, 6 runs (102 to 104 atoms): 290 to 1,053 s each on 16 vCPUs (AMD EPYC, Intel Xeon).", "r²SCAN response to a field in VASP, 4 runs (102 to 104 atoms): 828 to 3,138 s each on 16 vCPUs (AMD EPYC, Intel Xeon).", "r²SCAN+rVV10 force constants in VASP, 4 runs (102 to 104 atoms): 579 to 954 s each on 16 vCPUs (AMD EPYC, Intel Xeon).", "r²SCAN+rVV10 elastic constants in VASP, 6 runs (102 to 104 atoms): 653 to 1,646 s each on 16 vCPUs (AMD EPYC, Intel Xeon).", "HSE06 levels in VASP, 4 runs (102 to 104 atoms): 160 to 244 s each on 16 vCPUs (AMD EPYC, Intel Xeon).", "r²SCAN optical spectrum in VASP, 4 runs (102 to 104 atoms): 459 to 944 s each on 16 vCPUs (AMD EPYC, Intel Xeon)."]}